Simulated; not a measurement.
{"material": "amorphous MgSiO₃ on GaN", "family": "amorphous insulators on GaN and silicon carbide", "design": {"channel": "GaN", "host": "Si", "guest": "Mg", "share": 0.5, "nitrogen": 0}, "what": "one periodic stack of amorphous MgSiO₃ and GaN(0001), with two interfaces", "formula": "Ga120Mg26H18N120O87Si26", "method": "Quenched from the melt with the learned potential PET-MAD, and partly relaxed in r²SCAN with the channel's inner planes held. The barriers use this stack's line-up, HSE06 edges for the channel, and dielectric-dependent PBE0 edges for the vibrating glass. The channel is two mirrored halves, whose backs are capped with hydrogen and face each other across a gap.", "check_against_measurements": {"summary": "Barriers for holes were compared with 18 photoemission values from three groups, mostly of simple oxides on GaN. A change of insulator within one group's values was 0.63 eV off, against 1.03 eV for predicting no change, but among the metal oxides alone it was hardly better than predicting no change. Barriers for electrons failed the same check (1.6 eV off, no better than no change), and oxynitrides, the interface's own dipole and the other properties are unchecked.", "properties": {"barrier for holes": {"bar": "missed, with an error in a change of 0.63 eV, where 0.5 was allowed and predicting no change gives 1.03", "least_change_taken_as_resolved": "0.65 eV"}}, "failed": {"barrier for electrons": "an error in a change of 1.63 eV, against a bar of 0.50 and 1.60 for predicting no change"}}, "known_limit": "Against 12 measured cases on GaN and SiC, ten of this method's conduction edges were within about 0.8 eV, as often high as low. MgO's was about 3 eV too low, and that of an oxide of Al and Ti 1.5 eV too high. So a change in the barrier for electrons between insulators was no better than predicting none.", "caveats": ["By our own rule, a cell is partly crystallised if its cations' strongest Bragg peak is over half a perfect crystal's. Glassy ones have 0.15 to 0.4 of it, and some lie between.", "The hybrid's gaps of these glasses can miss those of real films by about 2 eV either way. Silica's is 9.9 eV against a measured 8.9 (Afanas'ev and Stesmans, 2000), and MgO's barriers on GaN are 2.3 eV for holes and 0.1 for electrons, against a measured 1.2 and 2.8 (Supardan and colleagues, 2019)."], "against_photoemission": "This very pair wasn't compared. In the check's MgO on GaN, the insulator's conduction edge over the channel's valence edge is 2.91 eV below one group's measured value, and the barrier for holes is 1.12 eV above one group's measured value. In the check's SiO₂ on GaN, the barrier for holes is within 0.1 eV of the median of 2 series of measurements (whose values span 1.2 eV). This design may miss by another amount.", "quench_ps": 13.8, "partly_crystallised": false, "strongest_bragg_peak_of_the_cations": 0.215, "barriers_ev": {"electrons": 1.688, "holes": 3.018}, "r2scan_gap_at_one_k_point_ev": 2.221, "largest_force_left_ev_angstrom": 0.103, "structure_from_learned_potential": {"lattice_angstrom": [[9.567, 5.524, 0.0], [-9.567, 5.524, 0.0], [0.0, 0.0, 47.599]], "sites_fractional": [["Ga", 0.0028, 0.4997, 0.5921], ["Ga", 0.1643, 0.8288, 0.5896], ["Ga", 0.9998, 0.9985, 0.591], ["Ga", 0.1641, 0.3324, 0.5889], ["Ga", 0.3317, 0.6682, 0.5862], ["Ga", 0.3293, 0.1635, 0.5901], ["Ga", 0.4957, 0.5, 0.5895], ["Ga", 0.6624, 0.8347, 0.5885], ["Ga", 0.4945, 0.9965, 0.586], ["Ga", 0.6632, 0.3327, 0.5885], ["Ga", 0.8303, 0.6624, 0.5882], ["Ga", 0.8336, 0.1688, 0.5907], ["N", 0.1637, 0.6643, 0.5749], ["N", 0.3284, 0.9983, 0.5751], ["N", 0.1637, 0.1643, 0.5761], ["N", 0.3323, 0.5001, 0.5754], ["N", 0.499, 0.8332, 0.5735], ["N", 0.4952, 0.3318, 0.5758], ["N", 0.665, 0.6678, 0.576], ["N", 0.8333, 0.0008, 0.5772], ["N", 0.6648, 0.1664, 0.5765], ["N", 0.834, 0.4972, 0.5765], ["N", 0.9956, 0.8306, 0.5762], ["N", 0.9978, 0.3333, 0.576], ["Ga", 0.1654, 0.6661, 0.5347], ["Ga", 0.3319, 0.9997, 0.5346], ["Ga", 0.1662, 0.1661, 0.5353], ["Ga", 0.3333, 0.4996, 0.5346], ["Ga", 0.5001, 0.8331, 0.5335], ["Ga", 0.4989, 0.3329, 0.535], ["Ga", 0.6663, 0.6668, 0.535], ["Ga", 0.8341, 0.0007, 0.5356], ["Ga", 0.6674, 0.1671, 0.535], ["Ga", 0.8345, 0.4997, 0.5352], ["Ga", 0.9996, 0.8335, 0.5352], ["Ga", 0.9998, 0.334, 0.5354], ["N", 0.0, 0.5, 0.5215], ["N", 0.1667, 0.8333, 0.5215], ["N", 0.0, 0.0, 0.5215], ["N", 0.1667, 0.3333, 0.5215], ["N", 0.3333, 0.6667, 0.5215], ["N", 0.3333, 0.1667, 0.5215], ["N", 0.5, 0.5, 0.5215], ["N", 0.6667, 0.8333, 0.5215], ["N", 0.5, 0.0, 0.5215], ["N", 0.6667, 0.3333, 0.5215], ["N", 0.8333, 0.6667, 0.5215], ["N", 0.8333, 0.1667, 0.5215], ["Ga", 0.0, 0.5, 0.4803], ["Ga", 0.1667, 0.8333, 0.4803], ["Ga", 0.0, 0.0, 0.4803], ["Ga", 0.1667, 0.3333, 0.4803], ["Ga", 0.3333, 0.6667, 0.4803], ["Ga", 0.3333, 0.1667, 0.4803], ["Ga", 0.5, 0.5, 0.4803], ["Ga", 0.6667, 0.8333, 0.4803], ["Ga", 0.5, 0.0, 0.4803], ["Ga", 0.6667, 0.3333, 0.4803], ["Ga", 0.8333, 0.6667, 0.4803], ["Ga", 0.8333, 0.1667, 0.4803], ["N", 0.1667, 0.6667, 0.4669], ["N", 0.3333, 1.0, 0.4669], ["N", 0.1667, 0.1667, 0.4669], ["N", 0.3333, 0.5, 0.4669], ["N", 0.5, 0.8333, 0.4669], ["N", 0.5, 0.3333, 0.4669], ["N", 0.6667, 0.6667, 0.4669], ["N", 0.8333, 1.0, 0.4669], ["N", 0.6667, 0.1667, 0.4669], ["N", 0.8333, 0.5, 0.4669], ["N", 0.0, 0.8333, 0.4669], ["N", 1.0, 0.3333, 0.4669], ["Ga", 0.1667, 0.6667, 0.4258], ["Ga", 0.3333, 1.0, 0.4258], ["Ga", 0.1667, 0.1667, 0.4258], ["Ga", 0.3333, 0.5, 0.4258], ["Ga", 0.5, 0.8333, 0.4258], ["Ga", 0.5, 0.3333, 0.4258], ["Ga", 0.6667, 0.6667, 0.4258], ["Ga", 0.8333, 1.0, 0.4258], ["Ga", 0.6667, 0.1667, 0.4258], ["Ga", 0.8333, 0.5, 0.4258], ["Ga", 0.0, 0.8333, 0.4258], ["Ga", 1.0, 0.3333, 0.4258], ["N", 0.0, 0.5, 0.4123], ["N", 0.1667, 0.8333, 0.4123], ["N", 0.0, 0.0, 0.4123], ["N", 0.1667, 0.3333, 0.4123], ["N", 0.3333, 0.6667, 0.4123], ["N", 0.3333, 0.1667, 0.4123], ["N", 0.5, 0.5, 0.4123], ["N", 0.6667, 0.8333, 0.4123], ["N", 0.5, 0.0, 0.4123], ["N", 0.6667, 0.3333, 0.4123], ["N", 0.8333, 0.6667, 0.4123], ["N", 0.8333, 0.1667, 0.4123], ["Ga", 0.0, 0.5, 0.3712], ["Ga", 0.1667, 0.8333, 0.3712], ["Ga", 0.0, 0.0, 0.3712], ["Ga", 0.1667, 0.3333, 0.3712], ["Ga", 0.3333, 0.6667, 0.3712], ["Ga", 0.3333, 0.1667, 0.3712], ["Ga", 0.5, 0.5, 0.3712], ["Ga", 0.6667, 0.8333, 0.3712], ["Ga", 0.5, 0.0, 0.3712], ["Ga", 0.6667, 0.3333, 0.3712], ["Ga", 0.8333, 0.6667, 0.3712], ["Ga", 0.8333, 0.1667, 0.3712], ["N", 0.1667, 0.6667, 0.3578], ["N", 0.3333, 1.0, 0.3578], ["N", 0.1667, 0.1667, 0.3578], ["N", 0.3333, 0.5, 0.3578], ["N", 0.5, 0.8333, 0.3578], ["N", 0.5, 0.3333, 0.3578], ["N", 0.6667, 0.6667, 0.3578], ["N", 0.8333, 1.0, 0.3578], ["N", 0.6667, 0.1667, 0.3578], ["N", 0.8333, 0.5, 0.3578], ["N", 0.0, 0.8333, 0.3578], ["N", 1.0, 0.3333, 0.3578], ["H", 0.3333, 1.0, 0.3363], ["H", 0.1667, 0.1667, 0.3363], ["H", 0.3333, 0.5, 0.3363], ["H", 0.5, 0.8333, 0.3363], ["H", 0.6667, 0.6667, 0.3363], ["H", 0.6667, 0.1667, 0.3363], ["H", 0.8333, 0.5, 0.3363], ["H", 0.0, 0.8333, 0.3363], ["H", 1.0, 0.3333, 0.3363], ["Ga", 0.0045, 0.5064, 0.9967], ["Ga", 0.1758, 0.8542, 0.0008], ["Ga", 0.0009, 0.0028, 0.0012], ["Ga", 0.1725, 0.3366, 0.998], ["Ga", 0.3401, 0.6702, 0.0005], ["Ga", 0.3158, 0.1457, 0.9997], ["Ga", 0.4996, 0.4948, 0.9992], ["Ga", 0.6701, 0.8333, 0.0071], ["Ga", 0.5033, 0.0008, 0.0002], ["Ga", 0.6622, 0.3317, 0.999], ["Ga", 0.8464, 0.6741, 0.9966], ["Ga", 0.838, 0.1737, 0.0003], ["N", 0.1722, 0.6767, 0.0109], ["N", 0.3463, 0.0035, 0.0166], ["N", 0.1641, 0.1684, 0.0142], ["N", 0.3405, 0.506, 0.0137], ["N", 0.5048, 0.8356, 0.0146], ["N", 0.4899, 0.3246, 0.0123], ["N", 0.6713, 0.6644, 0.0117], ["N", 0.8331, 0.0033, 0.0148], ["N", 0.6689, 0.1691, 0.0126], ["N", 0.8336, 0.5007, 0.0113], ["N", 0.0007, 0.8364, 0.0148], ["N", 0.0063, 0.3416, 0.0123], ["Ga", 0.1668, 0.6681, 0.0533], ["Ga", 0.3347, 0.0007, 0.0558], ["Ga", 0.167, 0.1675, 0.0545], ["Ga", 0.3341, 0.5002, 0.0543], ["Ga", 0.4989, 0.8338, 0.0555], ["Ga", 0.4978, 0.331, 0.0537], ["Ga", 0.6678, 0.6642, 0.0544], ["Ga", 0.8352, 0.0022, 0.0556], ["Ga", 0.6666, 0.167, 0.054], ["Ga", 0.834, 0.5003, 0.053], ["Ga", 0.9997, 0.8334, 0.0548], ["Ga", 0.0019, 0.3355, 0.0535], ["N", 0.0, 0.5, 0.068], ["N", 0.1667, 0.8333, 0.068], ["N", 0.0, 0.0, 0.068], ["N", 0.1667, 0.3333, 0.068], ["N", 0.3333, 0.6667, 0.068], ["N", 0.3333, 0.1667, 0.068], ["N", 0.5, 0.5, 0.068], ["N", 0.6667, 0.8333, 0.068], ["N", 0.5, 0.0, 0.068], ["N", 0.6667, 0.3333, 0.068], ["N", 0.8333, 0.6667, 0.068], ["N", 0.8333, 0.1667, 0.068], ["Ga", 0.0, 0.5, 0.1091], ["Ga", 0.1667, 0.8333, 0.1091], ["Ga", 0.0, 0.0, 0.1091], ["Ga", 0.1667, 0.3333, 0.1091], ["Ga", 0.3333, 0.6667, 0.1091], ["Ga", 0.3333, 0.1667, 0.1091], ["Ga", 0.5, 0.5, 0.1091], ["Ga", 0.6667, 0.8333, 0.1091], ["Ga", 0.5, 0.0, 0.1091], ["Ga", 0.6667, 0.3333, 0.1091], ["Ga", 0.8333, 0.6667, 0.1091], ["Ga", 0.8333, 0.1667, 0.1091], ["N", 0.1667, 0.6667, 0.1226], ["N", 0.3333, 1.0, 0.1226], ["N", 0.1667, 0.1667, 0.1226], ["N", 0.3333, 0.5, 0.1226], ["N", 0.5, 0.8333, 0.1226], ["N", 0.5, 0.3333, 0.1226], ["N", 0.6667, 0.6667, 0.1226], ["N", 0.8333, 1.0, 0.1226], ["N", 0.6667, 0.1667, 0.1226], ["N", 0.8333, 0.5, 0.1226], ["N", 0.0, 0.8333, 0.1226], ["N", 1.0, 0.3333, 0.1226], ["Ga", 0.1667, 0.6667, 0.1637], ["Ga", 0.3333, 1.0, 0.1637], ["Ga", 0.1667, 0.1667, 0.1637], ["Ga", 0.3333, 0.5, 0.1637], ["Ga", 0.5, 0.8333, 0.1637], ["Ga", 0.5, 0.3333, 0.1637], ["Ga", 0.6667, 0.6667, 0.1637], ["Ga", 0.8333, 1.0, 0.1637], ["Ga", 0.6667, 0.1667, 0.1637], ["Ga", 0.8333, 0.5, 0.1637], ["Ga", 0.0, 0.8333, 0.1637], ["Ga", 1.0, 0.3333, 0.1637], ["N", 0.0, 0.5, 0.1771], ["N", 0.1667, 0.8333, 0.1771], ["N", 0.0, 0.0, 0.1771], ["N", 0.1667, 0.3333, 0.1771], ["N", 0.3333, 0.6667, 0.1771], ["N", 0.3333, 0.1667, 0.1771], ["N", 0.5, 0.5, 0.1771], ["N", 0.6667, 0.8333, 0.1771], ["N", 0.5, 0.0, 0.1771], ["N", 0.6667, 0.3333, 0.1771], ["N", 0.8333, 0.6667, 0.1771], ["N", 0.8333, 0.1667, 0.1771], ["Ga", 0.0, 0.5, 0.2183], ["Ga", 0.1667, 0.8333, 0.2183], ["Ga", 0.0, 0.0, 0.2183], ["Ga", 0.1667, 0.3333, 0.2183], ["Ga", 0.3333, 0.6667, 0.2183], ["Ga", 0.3333, 0.1667, 0.2183], ["Ga", 0.5, 0.5, 0.2183], ["Ga", 0.6667, 0.8333, 0.2183], ["Ga", 0.5, 0.0, 0.2183], ["Ga", 0.6667, 0.3333, 0.2183], ["Ga", 0.8333, 0.6667, 0.2183], ["Ga", 0.8333, 0.1667, 0.2183], ["N", 0.1667, 0.6667, 0.2317], ["N", 0.3333, 1.0, 0.2317], ["N", 0.1667, 0.1667, 0.2317], ["N", 0.3333, 0.5, 0.2317], ["N", 0.5, 0.8333, 0.2317], ["N", 0.5, 0.3333, 0.2317], ["N", 0.6667, 0.6667, 0.2317], ["N", 0.8333, 1.0, 0.2317], ["N", 0.6667, 0.1667, 0.2317], ["N", 0.8333, 0.5, 0.2317], ["N", 0.0, 0.8333, 0.2317], ["N", 1.0, 0.3333, 0.2317], ["H", 0.3333, 1.0, 0.2531], ["H", 0.1667, 0.1667, 0.2531], ["H", 0.3333, 0.5, 0.2531], ["H", 0.5, 0.8333, 0.2531], ["H", 0.6667, 0.6667, 0.2531], ["H", 0.6667, 0.1667, 0.2531], ["H", 0.8333, 0.5, 0.2531], ["H", 0.0, 0.8333, 0.2531], ["H", 1.0, 0.3333, 0.2531], ["O", 0.2215, 0.3499, 0.9625], ["Si", 0.7714, 0.9155, 0.6954], ["Mg", 0.5113, 0.8259, 0.7441], ["Mg", 0.1674, 0.9626, 0.6485], ["O", 0.3757, 0.124, 0.8248], ["Mg", 0.8166, 0.0997, 0.7407], ["Si", 0.9844, 0.8381, 0.7069], ["O", 0.984, 0.7964, 0.6737], ["O", 0.5274, 0.499, 0.959], ["Si", 0.3743, 0.0614, 0.7542], ["Si", 0.4875, 0.8352, 0.6369], ["Si", 0.5047, 0.6302, 0.8763], ["O", 0.8814, 0.1737, 0.8304], ["Mg", 0.05, 0.6659, 0.6532], ["O", 0.5785, 0.3622, 0.8123], ["Si", 0.6524, 0.4889, 0.6391], ["Mg", 0.8499, 0.6638, 0.922], ["O", 0.5226, 0.5064, 0.6281], ["O", 0.9552, 0.1159, 0.9161], ["O", 0.0739, 0.6299, 0.8433], ["O", 0.3818, 0.5685, 0.901], ["O", 0.3184, 0.1422, 0.6288], ["O", 0.4309, 0.2853, 0.9232], ["O", 0.0352, 0.516, 0.6297], ["O", 0.5986, 0.5883, 0.8172], ["O", 0.9026, 0.7195, 0.9604], ["Si", 0.0921, 0.6051, 0.9304], ["Si", 0.7952, 0.1713, 0.6604], ["O", 0.362, 0.7063, 0.7204], ["O", 0.1857, 0.6805, 0.6831], ["Mg", 0.5483, 0.7294, 0.8121], ["Si", 0.2152, 0.45, 0.8932], ["O", 0.3249, 0.5859, 0.803], ["O", 0.8831, 0.3149, 0.6796], ["O", 0.0107, 0.9924, 0.6301], ["O", 0.6336, 0.8434, 0.6272], ["O", 0.9035, 0.7133, 0.8574], ["Mg", 0.6408, 0.4, 0.8795], ["Si", 0.8333, 0.3172, 0.7118], ["O", 0.0033, 0.042, 0.8668], ["O", 0.3247, 0.2139, 0.8708], ["O", 0.2377, 0.0024, 0.7728], ["O", 0.1882, 0.1109, 0.6805], ["O", 0.4656, 0.828, 0.6716], ["O", 0.8453, 0.5808, 0.8089], ["O", 0.9529, 0.9992, 0.9634], ["Mg", 0.4399, 0.4086, 0.8349], ["O", 0.7998, 0.4311, 0.8555], ["O", 0.1361, 0.386, 0.7717], ["O", 0.9009, 0.7068, 0.7272], ["O", 0.9627, 0.3177, 0.7313], ["O", 0.6408, 0.3431, 0.6277], ["Mg", 0.7082, 0.1667, 0.8573], ["O", 0.5329, 0.502, 0.8697], ["O", 0.2168, 0.3153, 0.9053], ["O", 0.5724, 0.5748, 0.7216], ["O", 0.1689, 0.0694, 0.9134], ["Mg", 0.201, 0.1037, 0.8001], ["Si", 0.5251, 0.1958, 0.807], ["O", 0.1328, 0.5025, 0.9124], ["O", 0.6966, 0.0294, 0.8831], ["O", 0.181, 0.3427, 0.6268], ["O", 0.8244, 0.0515, 0.6751], ["O", 0.7475, 0.8875, 0.8237], ["O", 0.7083, 0.7727, 0.6778], ["O", 0.0114, 0.652, 0.9084], ["Si", 0.3965, 0.8178, 0.9442], ["O", 0.2318, 0.7583, 0.9372], ["O", 0.2727, 0.9464, 0.8682], ["O", 0.1524, 0.9115, 0.7155], ["O", 0.3925, 0.6856, 0.9618], ["Si", 0.8674, 0.0576, 0.9452], ["Si", 0.3337, 0.6857, 0.6874], ["Si", 0.8606, 0.037, 0.8103], ["Si", 0.2929, 0.2246, 0.9047], ["O", 0.3671, 0.1533, 0.7273], ["O", 0.4627, 0.9549, 0.9631], ["Mg", 0.1988, 0.507, 0.6431], ["Si", 0.0332, 0.4335, 0.7573], ["Si", 0.5718, 0.3979, 0.9413], ["O", 0.6355, 0.1269, 0.6658], ["O", 0.935, 0.8608, 0.9082], ["O", 0.8118, 0.0745, 0.7804], ["O", 0.8404, 0.1654, 0.9622], ["Mg", 0.1703, 0.1897, 0.6452], ["O", 0.6793, 0.5456, 0.7678], ["O", 0.7037, 0.1711, 0.7224], ["O", 0.5072, 0.1711, 0.7737], ["O", 0.5705, 0.7233, 0.7684], ["O", 0.8144, 0.4457, 0.7204], ["O", 0.7191, 0.9244, 0.9343], ["O", 0.3542, 0.6888, 0.6253], ["Mg", 0.5282, 0.5839, 0.6802], ["O", 0.5422, 0.1904, 0.8696], ["O", 0.0881, 0.5937, 0.7484], ["Mg", 0.8112, 0.2385, 0.7986], ["Si", 0.6825, 0.5262, 0.802], ["O", 0.4419, 0.6763, 0.8504], ["Mg", 0.8911, 0.5668, 0.7555], ["O", 0.1737, 0.42, 0.8605], ["Mg", 0.3622, 0.5091, 0.9448], ["O", 0.6234, 0.3179, 0.9614], ["O", 0.8434, 0.1901, 0.6286], ["Mg", 0.2109, 0.7584, 0.7261], ["O", 0.1493, 0.8141, 0.627], ["Mg", 0.4881, 0.1379, 0.6455], ["Mg", 0.2353, 0.5963, 0.838], ["O", 0.2658, 0.3185, 0.8112], ["Mg", 0.5377, 0.0308, 0.7], ["O", 0.0182, 0.0635, 0.8101], ["Mg", 0.7306, 0.5522, 0.7085], ["O", 0.4757, 0.8422, 0.9141], ["Si", 0.5535, 0.5803, 0.7548], ["O", 0.3701, 0.0304, 0.6802], ["O", 0.7995, 0.6329, 0.6282], ["O", 0.4098, 0.9447, 0.7403], ["Si", 0.9073, 0.5821, 0.842], ["O", 0.6424, 0.4913, 0.6727], ["O", 0.6766, 0.9251, 0.7203], ["Si", 0.3794, 0.1026, 0.8606], ["O", 0.0169, 0.5242, 0.9584], ["Si", 0.6378, 0.9051, 0.9045], ["Si", 0.0107, 0.0241, 0.9], ["Si", 0.2838, 0.4402, 0.788], ["Mg", 0.8318, 0.8456, 0.8579], ["Mg", 0.0527, 0.908, 0.9467], ["O", 0.4032, 0.4523, 0.7661], ["O", 0.6471, 0.7706, 0.8877], ["O", 0.635, 0.1553, 0.8181], ["Mg", 0.0964, 0.778, 0.8753], ["O", 0.6829, 0.4855, 0.9168], ["O", 0.9014, 0.4036, 0.7772], ["O", 0.9177, 0.9413, 0.7106], ["O", 0.4767, 0.9683, 0.6247], ["Si", 0.2739, 0.065, 0.7005], ["Mg", 0.0737, 0.2177, 0.8431], ["O", 0.2028, 0.9936, 0.9735], ["O", 0.3378, 0.5525, 0.6749], ["Mg", 0.8492, 0.8189, 0.6472]]}, "structure_after_r2scan": {"lattice_angstrom": [[9.567, 5.524, 0.0], [-9.567, 5.524, 0.0], [0.0, 0.0, 47.599]], "sites_fractional": [["Ga", 0.0033, 0.4986, 0.5921], ["Ga", 0.1645, 0.8275, 0.5896], ["Ga", 0.0, 0.9972, 0.5909], ["Ga", 0.1645, 0.331, 0.5891], ["Ga", 0.3322, 0.6671, 0.5864], ["Ga", 0.3304, 0.1624, 0.5902], ["Ga", 0.4962, 0.4985, 0.5896], ["Ga", 0.6626, 0.8336, 0.5886], ["Ga", 0.4948, 0.995, 0.5863], ["Ga", 0.6638, 0.3314, 0.5887], ["Ga", 0.8303, 0.661, 0.5884], ["Ga", 0.834, 0.1679, 0.5912], ["N", 0.1646, 0.6635, 0.575], ["N", 0.3291, 0.997, 0.5753], ["N", 0.1646, 0.1633, 0.5764], ["N", 0.3328, 0.499, 0.5757], ["N", 0.4992, 0.8321, 0.5737], ["N", 0.4962, 0.3309, 0.576], ["N", 0.6649, 0.6666, 0.5762], ["N", 0.8333, 0.0001, 0.5774], ["N", 0.6652, 0.165, 0.5767], ["N", 0.8341, 0.4961, 0.5767], ["N", 0.9957, 0.8292, 0.5764], ["N", 0.9982, 0.3318, 0.5763], ["Ga", 0.1655, 0.6661, 0.5348], ["Ga", 0.3319, 0.9997, 0.5348], ["Ga", 0.1663, 0.1661, 0.5354], ["Ga", 0.3333, 0.4995, 0.5348], ["Ga", 0.5001, 0.8331, 0.5336], ["Ga", 0.4988, 0.3327, 0.5351], ["Ga", 0.6664, 0.6668, 0.535], ["Ga", 0.8341, 0.0007, 0.5357], ["Ga", 0.6674, 0.1671, 0.5352], ["Ga", 0.8346, 0.4997, 0.5353], ["Ga", 0.9996, 0.8334, 0.5353], ["Ga", 0.9998, 0.3339, 0.5356], ["N", 0.0, 0.5, 0.5215], ["N", 0.1667, 0.8333, 0.5215], ["N", 0.0, 0.0, 0.5215], ["N", 0.1667, 0.3333, 0.5215], ["N", 0.3333, 0.6667, 0.5215], ["N", 0.3333, 0.1667, 0.5215], ["N", 0.5, 0.5, 0.5215], ["N", 0.6667, 0.8333, 0.5215], ["N", 0.5, 0.0, 0.5215], ["N", 0.6667, 0.3333, 0.5215], ["N", 0.8333, 0.6667, 0.5215], ["N", 0.8333, 0.1667, 0.5215], ["Ga", 0.0, 0.5, 0.4803], ["Ga", 0.1667, 0.8333, 0.4803], ["Ga", 0.0, 0.0, 0.4803], ["Ga", 0.1667, 0.3333, 0.4803], ["Ga", 0.3333, 0.6667, 0.4803], ["Ga", 0.3333, 0.1667, 0.4803], ["Ga", 0.5, 0.5, 0.4803], ["Ga", 0.6667, 0.8333, 0.4803], ["Ga", 0.5, 0.0, 0.4803], ["Ga", 0.6667, 0.3333, 0.4803], ["Ga", 0.8333, 0.6667, 0.4803], ["Ga", 0.8333, 0.1667, 0.4803], ["N", 0.1667, 0.6667, 0.4669], ["N", 0.3333, 1.0, 0.4669], ["N", 0.1667, 0.1667, 0.4669], ["N", 0.3333, 0.5, 0.4669], ["N", 0.5, 0.8333, 0.4669], ["N", 0.5, 0.3333, 0.4669], ["N", 0.6667, 0.6667, 0.4669], ["N", 0.8333, 1.0, 0.4669], ["N", 0.6667, 0.1667, 0.4669], ["N", 0.8333, 0.5, 0.4669], ["N", 0.0, 0.8333, 0.4669], ["N", 1.0, 0.3333, 0.4669], ["Ga", 0.1667, 0.6667, 0.4258], ["Ga", 0.3333, 1.0, 0.4258], ["Ga", 0.1667, 0.1667, 0.4258], ["Ga", 0.3333, 0.5, 0.4258], ["Ga", 0.5, 0.8333, 0.4258], ["Ga", 0.5, 0.3333, 0.4258], ["Ga", 0.6667, 0.6667, 0.4258], ["Ga", 0.8333, 1.0, 0.4258], ["Ga", 0.6667, 0.1667, 0.4258], ["Ga", 0.8333, 0.5, 0.4258], ["Ga", 0.0, 0.8333, 0.4258], ["Ga", 1.0, 0.3333, 0.4258], ["N", 0.0, 0.5, 0.4123], ["N", 0.1667, 0.8333, 0.4123], ["N", 0.0, 0.0, 0.4123], ["N", 0.1667, 0.3333, 0.4123], ["N", 0.3333, 0.6667, 0.4123], ["N", 0.3333, 0.1667, 0.4123], ["N", 0.5, 0.5, 0.4123], ["N", 0.6667, 0.8333, 0.4123], ["N", 0.5, 0.0, 0.4123], ["N", 0.6667, 0.3333, 0.4123], ["N", 0.8333, 0.6667, 0.4123], ["N", 0.8333, 0.1667, 0.4123], ["Ga", 0.0, 0.5, 0.3712], ["Ga", 0.1667, 0.8333, 0.3712], ["Ga", 0.0, 0.0, 0.3712], ["Ga", 0.1667, 0.3333, 0.3712], ["Ga", 0.3333, 0.6667, 0.3712], ["Ga", 0.3333, 0.1667, 0.3712], ["Ga", 0.5, 0.5, 0.3712], ["Ga", 0.6667, 0.8333, 0.3712], ["Ga", 0.5, 0.0, 0.3712], ["Ga", 0.6667, 0.3333, 0.3712], ["Ga", 0.8333, 0.6667, 0.3712], ["Ga", 0.8333, 0.1667, 0.3712], ["N", 0.1667, 0.6667, 0.3578], ["N", 0.3333, 1.0, 0.3578], ["N", 0.1667, 0.1667, 0.3578], ["N", 0.3333, 0.5, 0.3578], ["N", 0.5, 0.8333, 0.3578], ["N", 0.5, 0.3333, 0.3578], ["N", 0.6667, 0.6667, 0.3578], ["N", 0.8333, 1.0, 0.3578], ["N", 0.6667, 0.1667, 0.3578], ["N", 0.8333, 0.5, 0.3578], ["N", 0.0, 0.8333, 0.3578], ["N", 1.0, 0.3333, 0.3578], ["H", 0.3333, 1.0, 0.3363], ["H", 0.1667, 0.1667, 0.3363], ["H", 0.3333, 0.5, 0.3363], ["H", 0.5, 0.8333, 0.3363], ["H", 0.6667, 0.6667, 0.3363], ["H", 0.6667, 0.1667, 0.3363], ["H", 0.8333, 0.5, 0.3363], ["H", 0.0, 0.8333, 0.3363], ["H", 1.0, 0.3333, 0.3363], ["Ga", 0.0039, 0.5059, 0.9971], ["Ga", 0.1755, 0.8541, 0.001], ["Ga", 0.0003, 0.0029, 0.0014], ["Ga", 0.1716, 0.3358, 0.9985], ["Ga", 0.3396, 0.67, 0.0009], ["Ga", 0.316, 0.1457, 0.9998], ["Ga", 0.5001, 0.4948, 0.9997], ["Ga", 0.6697, 0.8335, 0.0068], ["Ga", 0.502, 0.9999, 0.0005], ["Ga", 0.6618, 0.3312, 0.9993], ["Ga", 0.8461, 0.6742, 0.9972], ["Ga", 0.8372, 0.1734, 0.0005], ["N", 0.1718, 0.6766, 0.0111], ["N", 0.3457, 0.0035, 0.0168], ["N", 0.1642, 0.1679, 0.0143], ["N", 0.3403, 0.5056, 0.0137], ["N", 0.5044, 0.8352, 0.0147], ["N", 0.49, 0.3243, 0.0125], ["N", 0.6714, 0.6651, 0.0119], ["N", 0.8326, 0.0035, 0.0148], ["N", 0.668, 0.1684, 0.0127], ["N", 0.8333, 0.5004, 0.0114], ["N", 0.001, 0.8371, 0.0149], ["N", 0.0054, 0.341, 0.0125], ["Ga", 0.1667, 0.6681, 0.0534], ["Ga", 0.3348, 0.0008, 0.056], ["Ga", 0.167, 0.1675, 0.0546], ["Ga", 0.334, 0.5001, 0.0543], ["Ga", 0.4989, 0.8339, 0.0556], ["Ga", 0.4978, 0.3309, 0.0538], ["Ga", 0.6677, 0.6642, 0.0545], ["Ga", 0.835, 0.0022, 0.0556], ["Ga", 0.6664, 0.1669, 0.054], ["Ga", 0.8339, 0.5002, 0.0532], ["Ga", 0.9997, 0.8334, 0.0549], ["Ga", 0.0019, 0.3354, 0.0536], ["N", 0.0, 0.5, 0.068], ["N", 0.1667, 0.8333, 0.068], ["N", 0.0, 0.0, 0.068], ["N", 0.1667, 0.3333, 0.068], ["N", 0.3333, 0.6667, 0.068], ["N", 0.3333, 0.1667, 0.068], ["N", 0.5, 0.5, 0.068], ["N", 0.6667, 0.8333, 0.068], ["N", 0.5, 0.0, 0.068], ["N", 0.6667, 0.3333, 0.068], ["N", 0.8333, 0.6667, 0.068], ["N", 0.8333, 0.1667, 0.068], ["Ga", 0.0, 0.5, 0.1091], ["Ga", 0.1667, 0.8333, 0.1091], ["Ga", 0.0, 0.0, 0.1091], ["Ga", 0.1667, 0.3333, 0.1091], ["Ga", 0.3333, 0.6667, 0.1091], ["Ga", 0.3333, 0.1667, 0.1091], ["Ga", 0.5, 0.5, 0.1091], ["Ga", 0.6667, 0.8333, 0.1091], ["Ga", 0.5, 0.0, 0.1091], ["Ga", 0.6667, 0.3333, 0.1091], ["Ga", 0.8333, 0.6667, 0.1091], ["Ga", 0.8333, 0.1667, 0.1091], ["N", 0.1667, 0.6667, 0.1226], ["N", 0.3333, 1.0, 0.1226], ["N", 0.1667, 0.1667, 0.1226], ["N", 0.3333, 0.5, 0.1226], ["N", 0.5, 0.8333, 0.1226], ["N", 0.5, 0.3333, 0.1226], ["N", 0.6667, 0.6667, 0.1226], ["N", 0.8333, 1.0, 0.1226], ["N", 0.6667, 0.1667, 0.1226], ["N", 0.8333, 0.5, 0.1226], ["N", 0.0, 0.8333, 0.1226], ["N", 1.0, 0.3333, 0.1226], ["Ga", 0.1667, 0.6667, 0.1637], ["Ga", 0.3333, 1.0, 0.1637], ["Ga", 0.1667, 0.1667, 0.1637], ["Ga", 0.3333, 0.5, 0.1637], ["Ga", 0.5, 0.8333, 0.1637], ["Ga", 0.5, 0.3333, 0.1637], ["Ga", 0.6667, 0.6667, 0.1637], ["Ga", 0.8333, 1.0, 0.1637], ["Ga", 0.6667, 0.1667, 0.1637], ["Ga", 0.8333, 0.5, 0.1637], ["Ga", 0.0, 0.8333, 0.1637], ["Ga", 1.0, 0.3333, 0.1637], ["N", 0.0, 0.5, 0.1771], ["N", 0.1667, 0.8333, 0.1771], ["N", 0.0, 0.0, 0.1771], ["N", 0.1667, 0.3333, 0.1771], ["N", 0.3333, 0.6667, 0.1771], ["N", 0.3333, 0.1667, 0.1771], ["N", 0.5, 0.5, 0.1771], ["N", 0.6667, 0.8333, 0.1771], ["N", 0.5, 0.0, 0.1771], ["N", 0.6667, 0.3333, 0.1771], ["N", 0.8333, 0.6667, 0.1771], ["N", 0.8333, 0.1667, 0.1771], ["Ga", 0.0, 0.5, 0.2183], ["Ga", 0.1667, 0.8333, 0.2183], ["Ga", 0.0, 0.0, 0.2183], ["Ga", 0.1667, 0.3333, 0.2183], ["Ga", 0.3333, 0.6667, 0.2183], ["Ga", 0.3333, 0.1667, 0.2183], ["Ga", 0.5, 0.5, 0.2183], ["Ga", 0.6667, 0.8333, 0.2183], ["Ga", 0.5, 0.0, 0.2183], ["Ga", 0.6667, 0.3333, 0.2183], ["Ga", 0.8333, 0.6667, 0.2183], ["Ga", 0.8333, 0.1667, 0.2183], ["N", 0.1667, 0.6667, 0.2317], ["N", 0.3333, 1.0, 0.2317], ["N", 0.1667, 0.1667, 0.2317], ["N", 0.3333, 0.5, 0.2317], ["N", 0.5, 0.8333, 0.2317], ["N", 0.5, 0.3333, 0.2317], ["N", 0.6667, 0.6667, 0.2317], ["N", 0.8333, 1.0, 0.2317], ["N", 0.6667, 0.1667, 0.2317], ["N", 0.8333, 0.5, 0.2317], ["N", 0.0, 0.8333, 0.2317], ["N", 1.0, 0.3333, 0.2317], ["H", 0.3333, 1.0, 0.2531], ["H", 0.1667, 0.1667, 0.2531], ["H", 0.3333, 0.5, 0.2531], ["H", 0.5, 0.8333, 0.2531], ["H", 0.6667, 0.6667, 0.2531], ["H", 0.6667, 0.1667, 0.2531], ["H", 0.8333, 0.5, 0.2531], ["H", 0.0, 0.8333, 0.2531], ["H", 1.0, 0.3333, 0.2531], ["O", 0.2194, 0.348, 0.9629], ["Si", 0.7721, 0.9139, 0.696], ["Mg", 0.5106, 0.8235, 0.7445], ["Mg", 0.1681, 0.9607, 0.6486], ["O", 0.3727, 0.1225, 0.8255], ["Mg", 0.8144, 0.0969, 0.7416], ["Si", 0.9845, 0.8356, 0.7072], ["O", 0.9837, 0.7939, 0.674], ["O", 0.5253, 0.4969, 0.9595], ["Si", 0.3725, 0.0593, 0.7548], ["Si", 0.4875, 0.8328, 0.6372], ["Si", 0.5022, 0.6286, 0.8769], ["O", 0.8785, 0.1721, 0.8314], ["Mg", 0.0507, 0.664, 0.6532], ["O", 0.5756, 0.36, 0.813], ["Si", 0.6519, 0.4865, 0.6394], ["Mg", 0.8467, 0.662, 0.9225], ["O", 0.5218, 0.5032, 0.6283], ["O", 0.9528, 0.1146, 0.9164], ["O", 0.0721, 0.6287, 0.844], ["O", 0.3792, 0.5665, 0.9017], ["O", 0.319, 0.1402, 0.629], ["O", 0.4284, 0.2834, 0.9237], ["O", 0.0371, 0.5149, 0.6296], ["O", 0.5966, 0.5865, 0.8181], ["O", 0.9006, 0.7187, 0.9609], ["Si", 0.0897, 0.6039, 0.9308], ["Si", 0.7946, 0.1688, 0.6609], ["O", 0.3618, 0.7035, 0.7208], ["O", 0.1854, 0.6779, 0.6833], ["Mg", 0.5466, 0.7271, 0.8126], ["Si", 0.2129, 0.4487, 0.8937], ["O", 0.323, 0.5835, 0.8034], ["O", 0.8819, 0.3118, 0.6804], ["O", 0.0113, 0.9901, 0.6301], ["O", 0.6332, 0.8408, 0.6273], ["O", 0.9009, 0.7112, 0.858], ["Mg", 0.6389, 0.3987, 0.88], ["Si", 0.8305, 0.3136, 0.7125], ["O", 0.0013, 0.0398, 0.8673], ["O", 0.3213, 0.2123, 0.8714], ["O", 0.2357, 0.0003, 0.7734], ["O", 0.188, 0.1082, 0.6808], ["O", 0.4655, 0.8248, 0.6719], ["O", 0.8428, 0.5776, 0.8098], ["O", 0.9518, 0.9987, 0.9636], ["Mg", 0.4372, 0.4074, 0.8355], ["O", 0.7989, 0.4293, 0.8564], ["O", 0.1338, 0.383, 0.7723], ["O", 0.9005, 0.7045, 0.7275], ["O", 0.9598, 0.3147, 0.7321], ["O", 0.641, 0.341, 0.628], ["Mg", 0.7057, 0.1657, 0.8582], ["O", 0.5303, 0.5005, 0.8703], ["O", 0.2143, 0.3141, 0.9059], ["O", 0.5711, 0.5718, 0.7222], ["O", 0.1663, 0.0685, 0.9141], ["Mg", 0.1973, 0.1012, 0.8007], ["Si", 0.522, 0.1939, 0.8077], ["O", 0.1307, 0.5015, 0.9128], ["O", 0.6941, 0.0277, 0.8837], ["O", 0.1813, 0.3401, 0.6271], ["O", 0.8246, 0.0498, 0.6757], ["O", 0.7441, 0.8863, 0.8247], ["O", 0.7097, 0.7712, 0.6784], ["O", 0.0087, 0.6509, 0.9091], ["Si", 0.3942, 0.8164, 0.9446], ["O", 0.2294, 0.7569, 0.9376], ["O", 0.2701, 0.9449, 0.8688], ["O", 0.1524, 0.9085, 0.7158], ["O", 0.3907, 0.6843, 0.9621], ["Si", 0.8656, 0.0566, 0.9456], ["Si", 0.3332, 0.6827, 0.6877], ["Si", 0.8574, 0.0355, 0.8113], ["Si", 0.2902, 0.2233, 0.9053], ["O", 0.3656, 0.1509, 0.7279], ["O", 0.4609, 0.9537, 0.9634], ["Mg", 0.1995, 0.5046, 0.6434], ["Si", 0.0313, 0.4311, 0.758], ["Si", 0.5697, 0.3961, 0.9418], ["O", 0.6348, 0.124, 0.6664], ["O", 0.9325, 0.8596, 0.9089], ["O", 0.8083, 0.0728, 0.7814], ["O", 0.8388, 0.1646, 0.9625], ["Mg", 0.1702, 0.1864, 0.6453], ["O", 0.6771, 0.5431, 0.7687], ["O", 0.7011, 0.1673, 0.723], ["O", 0.5045, 0.1693, 0.7744], ["O", 0.5681, 0.7198, 0.7689], ["O", 0.8118, 0.4422, 0.721], ["O", 0.717, 0.9232, 0.9349], ["O", 0.3543, 0.6868, 0.6255], ["Mg", 0.5286, 0.5822, 0.6805], ["O", 0.5392, 0.1891, 0.8703], ["O", 0.087, 0.5914, 0.749], ["Mg", 0.8087, 0.237, 0.7996], ["Si", 0.68, 0.5238, 0.8028], ["O", 0.4399, 0.6753, 0.8512], ["Mg", 0.8898, 0.5646, 0.756], ["O", 0.1719, 0.4188, 0.861], ["Mg", 0.3603, 0.5074, 0.9453], ["O", 0.6223, 0.3167, 0.9618], ["O", 0.8431, 0.1881, 0.6291], ["Mg", 0.2106, 0.755, 0.7263], ["O", 0.1495, 0.8125, 0.627], ["Mg", 0.4879, 0.1354, 0.646], ["Mg", 0.2334, 0.5951, 0.8384], ["O", 0.2637, 0.3169, 0.8119], ["Mg", 0.5366, 0.0263, 0.7004], ["O", 0.0149, 0.0616, 0.811], ["Mg", 0.7297, 0.5497, 0.7089], ["O", 0.4732, 0.8404, 0.9146], ["Si", 0.5514, 0.577, 0.7553], ["O", 0.3704, 0.0283, 0.6808], ["O", 0.7985, 0.6305, 0.6285], ["O", 0.4088, 0.943, 0.7411], ["Si", 0.9054, 0.58, 0.8428], ["O", 0.6418, 0.4885, 0.673], ["O", 0.6765, 0.9226, 0.7208], ["Si", 0.3765, 0.1013, 0.8613], ["O", 0.0149, 0.5227, 0.9589], ["Si", 0.6353, 0.9034, 0.9051], ["Si", 0.0084, 0.0225, 0.9005], ["Si", 0.2818, 0.4377, 0.7884], ["Mg", 0.8291, 0.8434, 0.8586], ["Mg", 0.0515, 0.9067, 0.9472], ["O", 0.4013, 0.4492, 0.7667], ["O", 0.6442, 0.7685, 0.8885], ["O", 0.6316, 0.1532, 0.819], ["Mg", 0.0937, 0.7768, 0.8759], ["O", 0.6802, 0.4839, 0.9173], ["O", 0.8998, 0.4015, 0.778], ["O", 0.9188, 0.9396, 0.7111], ["O", 0.477, 0.966, 0.6251], ["Si", 0.2734, 0.0624, 0.7009], ["Mg", 0.0713, 0.216, 0.8437], ["O", 0.2028, 0.9931, 0.9736], ["O", 0.3376, 0.5496, 0.6753], ["Mg", 0.8493, 0.8173, 0.6474]]}, "definitions": "The barrier for holes is the channel's valence edge less the insulator's, and that for electrons is the insulator's conduction edge less the channel's. By our own rule, the glass's valence edge passes over one filled level for every 20 anions, which in oxides usually puts it 0.2 to 0.7 eV under the highest, and with nitrogen can put it further. Its conduction edge passes over up to as many empty levels that are spread over fewer than ten atoms.", "run_times": ["r²SCAN and HSE06 on the channel's crystal (4 atoms): 11 s on 16 vCPUs (Intel Xeon).", "melt, quench and vibrations of the glass with PET-MAD, 6 runs (120 atoms): 3,242 to 4,259 s each on 4 vCPUs (AMD EPYC).", "r²SCAN relaxation of the glass in the DFT code, 6 runs (120 atoms): 161 to 710 s each on 16 vCPUs (Intel Xeon).", "levels of the glass in the DFT code, once with HSE06 and twice with dielectric-dependent PBE0, 6 runs (120 atoms): 285 to 844 s each on 16 vCPUs (AMD EPYC, Intel Xeon).", "melt and quench of the insulator on the channel with PET-MAD, 10 runs (307 atoms): 911 to 2,134 s each on 16 vCPUs (AMD EPYC, Intel Xeon).", "r²SCAN relaxation of the stack in the DFT code, 10 runs (397 atoms): 292 to 1,177 s each on 16 vCPUs (AMD EPYC, Intel Xeon)."]}